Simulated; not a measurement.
{"formula": "SmCu2Sn2", "space_group": "P4/nmm", "property": "surface energy and work function", "of": {"face": "(1 0 2)", "termination": "Cu, with Sm at 0.68 Å beneath it as cut"}, "method": {"name": "r²SCAN on a slab", "program": "our DFT code", "known_error": "In our r²SCAN tests, work functions were 0.2 eV too low on average and up to 0.7 (37 faces of 16 crystals), and five elements' mean surface energies within 21% of measurement; compounds' are untested."}, "notes": ["The surface stress is rough: in our test on one face of a metal, it went from 0.8 to 1.9 N/m with the mesh and the thickness.", "The cut parts a slightly buckled plane of atoms, and a face that ends in the whole plane can have very different values.", "The cut breaks 16.5 Sm–Cu (3.34 to 3.39 Å), 13.2 Cu–Sn (2.58 to 2.63 Å), 9.9 Sm–Sn (3.33 to 3.55 Å), 3.3 Cu–Cu (3.12 Å) and 3.3 Sn–Sn (3.12 Å) bonds per nm², for the two new faces together.", "The slab is bare and stoichiometric. A learned potential (PET-OMat) chose its cut and starting positions, from which r²SCAN relaxed it, with its middle held. A reconstruction may have been missed, and no other thickness was tried.", "The values leave out spin–orbit coupling.", "The remaining notes are on the crystal's structure and ground state.", "Sm is calculated as trivalent, with its 4f electrons held in the core, so their moment and levels are left out. Its PAW file is pslibrary's, regenerated with an added f projector that was set by agreement with VASP.", "r²SCAN puts grey tin, the reference for Sn, about 0.1 eV per atom too far below white tin, the metal (against the real difference in Mehl et al., arXiv:2010.07168). So a metal's formation energy can be about 0.1 eV too high for each Sn atom, as our fit to measured intermetallics also finds, with a wide scatter. That changes its energy above the hull only where elemental Sn is a competing phase.", "The ground state's values with spin–orbit coupling are our DFT code's without it, plus the changes that VASP finds in r²SCAN, since our DFT code can't add it with our PAW files that hold 4f electrons in the core."], "caution": "The crystal's structure or ground state is in some doubt; see the notes after the results.", "values": {"surface_energy_J_per_m2": 0.95, "work_function_eV": 4.07, "tensile_surface_stress_averaged_over_directions_N_per_m": 0.6, "outer_atoms_move_out_from_slab_middle_A": {"Cu": -0.68}}, "structure": {"origin_choice": 2, "cell": {"a": 4.412, "c": 10.563}, "sites": [["Sm", "2c", 0.25, 0.25, 0.2371], ["Cu", "2a", 0.75, 0.25, 0], ["Cu", "2c", 0.25, 0.25, 0.6364], ["Sn", "2b", 0.75, 0.25, 0.5], ["Sn", "2c", 0.25, 0.25, 0.8728]], "relaxed_in": "r²SCAN", "starting_structure": "a calculated one from the Materials Project", "slab": {"atoms": 40, "thickness_A": 13.5, "surface_cell": {"a": 4.41, "b": 13.76, "gamma": 90.0}}}, "ground_state": {"method": "r²SCAN", "program": "our DFT code", "energy_above_hull_meV_per_atom": 4, "magnetic_order_without_4f_moments": "none"}, "notes_on_the_results": {"notes": ["The remaining notes are on the crystal's structure and ground state.", "Learned potentials relaxed some other structures of this formula and put them higher, and DFT didn't calculate them, so one may still be lower."]}, "run_times": {"this_property": ["The learned potential PET-OMat, first guess at the structure, which DFT may not use (10 atoms): 9 s on 4 vCPUs (Intel Xeon).", "The learned potential PET-OMat, screening and relaxations of candidate slabs, 4 runs (at most 112 atoms): from 38 s (1 face) to 7.5 min (13 faces) on 16 vCPUs, summing to 11 min.", "Our DFT code, r²SCAN relaxation in a fixed cell, 3 runs (cell with vacuum): from 14 s (10 atoms, 81 k-points, 4 steps) to 1.7 min (40 atoms, 27 k-points, 6 steps) on 16 vCPUs (Intel Xeon), summing to 3.2 min.", "Our DFT code, r²SCAN single point, 4 runs: from 15 s (10 atoms, 1,183 k-points) to 1.7 min (40 atoms, 52 k-points, cell with vacuum) on 16 vCPUs, summing to 3.2 min.", "Our DFT code, r²SCAN single point, 2 runs (10 atoms): 56 s (1,040 k-points) and 57 s (169 k-points, cell with vacuum) on 4 vCPUs.", "Together these used 4.7 vCPU-hours.", "These runs were for 3 cuts of its faces together."]}}